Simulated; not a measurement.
{"formula": "AgCuAl2Te4", "space_group": "I-4", "property": "point defect", "of": {"defect": "Sr on Ag's site"}, "method": {"name": "r²SCAN+rVV10 supercell at one k-point, searched from several starting structures in PBEsol, corrected for its size, and set against HSE06's band edges", "program": "VASP 6.6.1, with our DFT code for the band edges and the permittivity, and pydefect 0.10.1 for the correction", "known_error": "Twenty donors' levels were 0.15 eV from measured ones on average, but the seven deeper than 0.1 eV were 0.4 off and the worst 1.4; formation energies were 0.5 eV off for Schottky and Frenkel pairs, nearly all in halides, and a like calculation of neutral oxygen vacancies was 0.8 eV off."}, "notes": ["Charges from +1 to −3 were calculated, in a supercell of 48 atoms whose images lie 11.5 Å apart. There, at one mean-value k-point, away from Γ, VASP relaxed 17 defect structures with PBEsol, and then, with r²SCAN+rVV10, the best at each charge that the defect held. A relaxation stops, often at its first step in the second functional, once it is predicted to gain under 4 meV more in the first or 8 meV in the second, and that gain is counted. One that runs out of steps may have up to 50 meV left. The size correction (after Kumagai and Oba) uses a static permittivity of 9.7 to 9.9 by axis.", "This Sr has its usual valence at a charge of +1, so at −1 the last electrons may be trapped on the host's atoms beside it. Only the nearest neighbours are listed, so longer bonds may be left out.", "The remaining notes are on the crystal's structure and ground state.", "r²SCAN+rVV10 puts Cu's and Ag's filled d levels too high, so such a compound's gap is typically 0.6 to 1.1 eV too narrow, and can close.", "With spin–orbit coupling a gap in r²SCAN+rVV10 is usually too narrow, so it needn't be nearer the real one than the gap without."], "caution": "Some of these results are doubtful; see the notes after them.", "values": {"stable_charges": null, "transition_levels": null, "formation_energy_with_fermi_level_at_valence_band_top_eV": null, "formation_energy_with_fermi_level_in_mid_gap_eV": null}, "structure": {"cell": {"a": 6.16, "c": 12.05}, "sites": [["Ag", "2a", 0, 0, 0], ["Cu", "2c", 0, 0.5, 0.25], ["Al", "2b", 0, 0, 0.5], ["Al", "2d", 0, 0.5, 0.75], ["Te", "8g", 0.2372, 0.2445, 0.3692]], "relaxed_in": "r²SCAN+rVV10", "starting_structure": "a calculated one from the Open Quantum Materials Database"}, "ground_state": {"method": "r²SCAN+rVV10", "program": "our DFT code", "energy_above_hull_meV_per_atom": 7, "magnetic_order": "none"}, "notes_on_the_results": {"notes": ["The band edges are HSE06's, by our DFT code, 2.1 eV apart. Aligned by the mean electrostatic potential, HSE06's valence-band top lies 0.43 eV below r²SCAN+rVV10's, and its conduction-band bottom 0.10 eV above r²SCAN+rVV10's, whose gap is 1.60 eV with the supercell's settings. These values leave out spin–orbit coupling, which narrows the ground state's gap by 0.14 eV. Unless it is said below, a deep level stays put while those edges move, so its depth changes by that edge's shift.", "The defect's levels aren't settled, since at a charge of −1 the whole cell rearranged. Started from the same rearrangement, the perfect supercell gains nothing that matters in PBEsol, so the rearrangement is the defect's own, and reaches too far for this cell.", "The study goes on without counting those runs of the defect, so none of the numbers below is settled. As the Fermi level rises through the gap, the defect's charge goes from +1 to −1. (+1/−1) lies 1.81 eV above the valence-band top and 0.31 eV below the conduction-band bottom. It takes more than one electron at once (negative U), and there the charge 0 lies 0.12 eV higher. A missing state could only deepen the donor level.", "At a charge of +1, it has 4 Te at 3.06 Å, where Ag had 4 Te at 2.75 Å. At a charge of −1, it has 4 Te at 3.04 to 3.23 Å and 2 Al at 3.36 to 3.46 Å, where Ag had 4 Te at 2.75 Å, and lies 0.5 Å off the site, and 2 Al atoms have moved 0.8 Å towards the defect's site.", "Formation energy, not settled: 2.35 eV with the Fermi level in mid-gap (1.29 eV at the valence-band top and 2.79 eV at the conduction-band bottom), under the conditions of growth that favour the defect most, with chemical potentials, counted from the elements at 0 K, of −3.82 eV for Sr and 0.00 eV for Ag, in equilibrium with elemental Cu and solid SrAl₂Te₄ (structure by analogy). These energies put the crystal 7 meV per atom above its competing phases of other formulas, which is within the functional's error, so it is taken as level with them, which narrows the chemical potentials' range or fixes them.", "At a charge of −1 the defect can capture a hole from the valence-band top, which frees 1.70 eV. Its luminescence isn't settled, since its levels aren't, so these numbers are only for information. The atoms then move, by 11.3 amu^½ Å in mass-weighted distance, and give 0.79 eV to phonons, so the emission peaks at 0.91 eV. Of that relaxation, 0.03 eV is the correction for the cell's size, mostly for the ions' polarisation beyond it. The motion and its forces are only those within the cell. By the forces that set off that motion, the phonons' mean energy is 21 meV, and so the Huang–Rhys factor is 38. That makes the band 0.30 eV wide at half its height in the cold, and 0.49 eV at 300 K. The two states' parabolas cross 0.26 eV up, which is the classical barrier to capture without light. Any error in HSE06's gap passes into these energies. This capture is at the level (0/−1), 1.70 eV above the valence-band top and 0.42 eV below the conduction-band bottom. That isn't among the levels above, since the state at a charge of 0 misses being stable by 0.12 eV where it comes nearest. In that state, with one unpaired electron and 65% of the atoms' spin on one Al, two Te and one Sr, it has 4 Te at 3.01 to 3.28 Å and 1 Al at 3.38 Å, where Ag had 4 Te at 2.75 Å, and lies 0.8 Å off the site, and one Te atom has moved 0.8 Å away from the defect's site.", "At a charge of −1 and −3 at least one starting structure didn't settle, or rearranged the whole cell, and is left out.", "These further numbers aren't settled. Another state at a charge of −1 isn't counted, since the whole cell rearranged. If it is counted, then by r²SCAN+rVV10's own states, at +1, 0, −1, −2 and −3, (+1/−1) lies 0.45 eV below the conduction-band bottom."]}, "run_times": {"this_property": ["Our DFT code, r²SCAN single point, 2 runs (8 atoms): 10 s (36 k-points) and 19 s (200 k-points) on 4 vCPUs (AMD EPYC).", "Our DFT code, r²SCAN single point with band energies, 3 runs (8 atoms): from 14 s (36 k-points, bands at 18 k-points) to 20 s (36 k-points, bands at 62 k-points) on 4 vCPUs (AMD EPYC), summing to 48 s.", "Our DFT code, HSE06 single point with band energies (8 atoms, 4×4×4 k-mesh, bands at 2 k-points): 80 s on 16 vCPUs (AMD EPYC).", "Our DFT code, r²SCAN DFPT Γ-point phonons, permittivity and Born charges with their ground state (8 atoms, 75 k-points, 6×6×6 k-mesh for the density and further k-points of its own for the field's response): 62 s on 16 vCPUs (AMD EPYC).", "pydefect, finite-size charge corrections, 21 runs: 2 to 3 s each on 4 vCPUs (AMD EPYC), summing to 49 s.", "Its runs, timed or not, include those on the perfect crystal, and any on an element, but not those behind its hull of competing phases."]}}